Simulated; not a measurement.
{"material": "amorphous As₄₇Se₅₃", "family": "infrared chalcogenide glasses", "design": {"base": "As", "second": "Se", "second_percent": 53, "third": null, "third_percent": 0, "fourth": null, "fourth_percent": 0}, "nominal_atomic_percent": {"As": 47.0, "Se": 53.0}, "method": "One cell of this glass, which learned potentials quenched from the melt and DFT then relaxed. One cell's values scatter about the glass's. The melts were cooled under a load, which was chosen to bring six trial glasses near their measured densities. So fast a quench leaves more disorder than a real glass has, and the composition may really crystallise or unmix. VASP then calculated the cells in r²SCAN+rVV10 at one k-point, without spin. A cell counts as relaxed if no force is over 0.15 eV/Å. A learned potential proposes how the ions follow a strain or a field, and directions in which it slides are pinned. That can leave one cell's modulus a fifth too high. The moduli are Voigt's averages, an upper bound. Neighbours are counted within 0.4 Å of the sum of their covalent radii but not across four-membered rings, and their means are over the atoms. The mean bond length averages each kind of bond's median. The formation energy is from the elements' crystals and molecules, whose runs had their own cutoff and k-meshes, with no correction. The electrons' responses are plain r²SCAN's. The spectrum is of independent electrons on a finer mesh, with the empty bands raised by HSE06's shift. Tauc's line is fitted where α is 100,000 to 400,000 per cm. The index is at 1550 nm, from that spectrum alone. The index leaves out the defects' absorption, below the Tauc gap or under 0.25 eV in r²SCAN. A nearly gapless cell's index can be a fifth from the others'.", "check_against_measurements": {"summary": "Against measurements on chalcogenide films and glasses, this method's mean error, and its root-mean-square error in a change, were: density 3% low and 4% (32 cases, and 1 with no value); Young's modulus 14% low and 20% (32 cases); index 7% high and 11% (18 cases); dielectric constant κ 4% high and 24% (8 cases, and 2 with no value); Tauc gap 22% low and 29% (27 cases). Over amorphous materials of all sorts, they were 1% high and 2% for 50 bond lengths, and 1% high and 13% for 53 coordination numbers. Between like materials the Tauc gap did no better than predicting no change. There were too few cases to judge dielectric constant κ. No formation energy or thermal conductivity was compared.", "properties": {"density": {"bar": "met", "least_change_taken_as_resolved": "10%"}, "Young's modulus": {"bar": "missed, with an error in a change of 20%, against a bar of 13% and 44% for predicting no change", "least_change_taken_as_resolved": "22%"}, "refractive index": {"bar": "missed, with an error in a change of 11%, against a bar of 3.5% and 22% for predicting no change", "least_change_taken_as_resolved": "13%"}, "mean bond length": {"bar": "missed, with an error in a change of 2.7% among films, against a bar of 2% and 22% for predicting no change", "least_change_taken_as_resolved": "4%"}, "mean coordination number": {"bar": "missed, with an error in a change of 13% (15% among films), against a bar of 10% and 69% for predicting no change", "least_change_taken_as_resolved": "17%"}}, "failed": {"Tauc gap, between like materials": "an error in a change of 29%, against a bar of 9% and 24% for predicting no change"}}, "atoms_in_the_cell": {"As": 46, "Se": 52}, "density_g_per_cm3": 4.327, "youngs_modulus_gpa": 12.362, "mean_coordination": 2.469, "mean_bond_length_angstrom": 2.435, "formation_energy_ev_per_atom": -0.025, "static_dielectric_constant": 9.764, "refractive_index": 2.835, "tauc_gap_ev": 1.555, "bulk_modulus_gpa": 13.033, "shear_modulus_gpa": 4.606, "electronic_dielectric_constant": 7.625, "hse06_gap_between_levels_at_gamma_ev": 1.674, "failures": [], "structure_from_the_learned_potential": {"cubic_cell_side_angstrom": 14.183, "positions_angstrom": {"As": [[12.447, 12.376, 10.045], [8.812, 12.335, 10.476], [2.274, 2.426, 9.929], [13.4, 2.692, 2.834], [9.365, 5.221, 8.76], [13.395, 10.424, 2.488], [1.742, 4.75, 10.623], [11.432, 5.866, 11.76], [5.923, 11.898, 5.523], [8.317, 11.643, 4.891], [8.416, 9.927, 1.973], [6.085, 4.146, 8.015], [0.428, 5.94, 2.095], [3.983, 8.311, 6.781], [8.006, 12.238, 1.201], [8.127, 6.007, 3.758], [5.713, 1.649, 2.058], [13.688, 2.189, 11.587], [0.504, 6.85, 7.86], [13.336, 7.69, 14.08], [14.102, 0.348, 7.673], [7.251, 2.693, 0.397], [10.112, 11.08, 0.558], [6.548, 1.578, 5.674], [4.49, 10.143, 11.133], [7.413, 12.763, 8.374], [2.896, 10.754, 3.492], [2.162, 8.971, 13.233], [7.039, 6.743, 0.282], [10.816, 0.424, 12.478], [11.422, 11.919, 2.466], [12.66, 13.116, 13.273], [3.575, 4.667, 2.521], [9.735, 3.159, 2.892], [3.414, 7.904, 1.813], [2.71, 13.689, 1.75], [4.721, 0.97, 12.33], [2.479, 5.891, 0.638], [12.825, 8.828, 5.469], [1.662, 9.999, 8.601], [5.568, 5.252, 5.858], [12.579, 2.565, 5.16], [9.418, 7.436, 6.464], [9.299, 4.837, 12.517], [3.098, 1.116, 6.45], [5.782, 11.656, 12.616]], "Se": [[9.101, 13.097, 6.664], [6.395, 10.713, 7.632], [10.59, 10.831, 9.973], [10.742, 9.456, 6.452], [10.511, 1.511, 4.461], [1.998, 9.548, 6.185], [8.296, 13.428, 3.262], [3.32, 6.06, 6.195], [13.603, 10.047, 0.108], [11.866, 2.485, 13.093], [4.894, 3.203, 4.784], [7.965, 3.107, 6.852], [2.272, 3.054, 7.62], [11.365, 0.349, 10.117], [10.337, 5.925, 4.807], [5.217, 0.765, 7.524], [4.563, 2.74, 10.699], [5.188, 13.251, 10.856], [7.689, 10.547, 11.59], [12.845, 12.464, 7.673], [2.106, 13.534, 7.778], [7.122, 6.165, 8.816], [2.847, 11.377, 1.104], [7.993, 6.827, 12.233], [12.468, 13.814, 1.4], [2.246, 10.864, 11.721], [11.74, 4.302, 2.145], [5.179, 6.556, 2.802], [13.085, 6.496, 6.053], [13.743, 8.856, 8.849], [0.949, 4.133, 3.687], [3.184, 8.164, 9.079], [9.095, 3.581, 10.496], [10.551, 7.005, 9.825], [0.41, 0.136, 12.552], [4.065, 2.977, 0.893], [13.921, 0.562, 5.271], [7.091, 1.25, 12.659], [11.137, 7.818, 13.114], [9.315, 1.632, 1.07], [9.078, 6.631, 1.61], [4.276, 8.057, 12.392], [12.047, 8.52, 3.157], [0.514, 7.616, 12.097], [1.442, 7.792, 3.25], [2.674, 13.072, 4.104], [0.825, 3.887, 12.689], [7.618, 8.051, 4.999], [5.054, 13.718, 1.182], [6.705, 9.149, 0.459], [5.247, 10.201, 3.966], [13.897, 5.056, 9.283]]}}, "structure_relaxed_by_dft": {"cubic_cell_side_angstrom": 14.258, "positions_angstrom": {"As": [[12.487, 12.468, 10.02], [8.857, 12.391, 10.498], [2.287, 2.468, 9.984], [13.265, 2.588, 2.735], [9.449, 5.183, 8.81], [13.369, 10.357, 2.534], [1.758, 4.82, 10.672], [11.433, 5.883, 11.812], [6.02, 12.016, 5.537], [8.401, 11.665, 4.88], [8.487, 9.979, 1.95], [6.202, 4.038, 8.096], [0.381, 5.901, 2.325], [4.147, 8.43, 7.113], [8.015, 12.291, 1.213], [8.081, 6.116, 3.768], [5.818, 1.857, 1.988], [13.791, 2.165, 11.641], [0.462, 6.911, 7.831], [13.429, 7.68, 14.083], [14.128, 0.391, 7.636], [7.419, 2.637, 0.235], [10.129, 11.168, 0.49], [6.55, 1.64, 5.588], [4.582, 10.149, 11.237], [7.542, 12.935, 8.332], [2.932, 10.909, 3.486], [2.238, 8.949, 13.317], [6.974, 6.841, 0.315], [10.938, 0.357, 12.517], [11.462, 11.934, 2.427], [12.838, 13.076, 13.204], [3.614, 4.8, 2.52], [9.705, 3.098, 2.87], [3.168, 8.025, 2.226], [2.747, 13.871, 1.854], [4.755, 0.87, 12.349], [2.385, 6.118, 0.812], [12.905, 8.717, 5.36], [1.535, 10.176, 8.56], [5.688, 5.258, 6.03], [12.606, 2.532, 5.105], [9.424, 7.59, 6.483], [9.31, 4.859, 12.626], [3.058, 1.211, 6.472], [5.925, 11.694, 12.64]], "Se": [[9.365, 12.899, 6.716], [6.374, 10.92, 7.723], [10.622, 10.914, 9.895], [10.904, 9.506, 6.384], [10.493, 1.487, 4.486], [2.25, 9.717, 6.259], [8.332, 13.48, 3.287], [3.568, 6.103, 6.819], [13.713, 10.038, 0.154], [11.957, 2.428, 13.139], [4.889, 3.283, 4.804], [8.045, 3.019, 6.85], [2.32, 3.156, 7.687], [11.372, 0.349, 10.116], [10.252, 5.961, 4.888], [5.218, 0.754, 7.431], [4.588, 2.691, 10.745], [5.247, 13.243, 10.849], [7.769, 10.533, 11.546], [12.932, 12.554, 7.646], [2.091, 13.719, 7.833], [7.219, 6.136, 8.77], [2.893, 11.586, 1.126], [7.905, 6.768, 12.323], [12.636, 13.708, 1.298], [2.353, 10.9, 11.891], [11.697, 4.355, 2.256], [5.084, 6.743, 3.007], [13.026, 6.396, 6.121], [13.711, 8.968, 8.66], [0.991, 3.796, 3.413], [2.969, 8.354, 9.244], [9.09, 3.592, 10.606], [10.545, 7.017, 9.881], [0.491, 0.128, 12.634], [4.325, 3.334, 0.777], [13.967, 0.544, 5.227], [7.154, 1.059, 12.683], [11.237, 7.872, 13.133], [9.425, 1.532, 1.037], [9.026, 6.717, 1.609], [4.368, 8.052, 12.508], [12.015, 8.444, 3.096], [0.519, 7.761, 12.072], [1.43, 7.46, 3.84], [2.734, 13.197, 4.201], [0.789, 3.954, 12.701], [7.64, 8.191, 4.967], [5.078, 13.962, 1.242], [6.713, 9.278, 0.458], [5.277, 10.329, 3.994], [13.974, 5.181, 9.359]]}}, "run_times": ["melt and quench on a learned NEP in LAMMPS, and an anneal on PET-MAD-S 1.6, 6 runs (98 to 102 atoms): 699 to 1,343 s each on 4 vCPUs (AMD EPYC, Intel Xeon).", "r²SCAN+rVV10 relaxation in VASP, 6 runs (98 to 102 atoms): 625 to 914 s each on 16 vCPUs (AMD EPYC, Intel Xeon).", "r²SCAN response to a field in VASP, 4 runs (98 to 102 atoms): 1,065 to 1,779 s each on 16 vCPUs (AMD EPYC, Intel Xeon).", "r²SCAN+rVV10 force constants in VASP, 4 runs (98 to 102 atoms): 441 to 704 s each on 16 vCPUs (AMD EPYC).", "r²SCAN+rVV10 elastic constants in VASP, 6 runs (98 to 102 atoms): 592 to 1,325 s each on 16 vCPUs (AMD EPYC, Intel Xeon).", "HSE06 levels in VASP, 4 runs (98 to 102 atoms): 174 to 189 s each on 16 vCPUs (AMD EPYC, Intel Xeon).", "r²SCAN optical spectrum in VASP, 4 runs (98 to 102 atoms): 357 to 457 s each on 16 vCPUs (Intel Xeon)."]}